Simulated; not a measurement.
{"formula": "SrCrO4", "space_group": "I4_1/a", "property": "point defect", "of": {"defect": "Cr vacancy"}, "method": {"name": "HSE06 supercell at one k-point, with the atoms held where r²SCAN left them after a search in PBEsol, and corrected for its size", "program": "VASP 6.6.1, with our DFT code for the band gap and the permittivities, and pydefect 0.10.1 for the correction"}, "notes": ["Charges from +4 to −6 were calculated, in a supercell of 60 atoms whose images lie 10.3 Å apart. There, at one mean-value k-point, away from Γ, VASP relaxed 77 defect structures with PBEsol, and then, with r²SCAN, the best at each charge that the defect held. A relaxation stops, often at its first step in the second functional, once it is predicted to gain under 4 meV more in the first or 8 meV in the second, and that gain is counted. One that runs out of steps may have up to 50 meV left. The size correction (after Kumagai and Oba) uses a static permittivity of 8.1 to 12.0 by axis.", "VASP then ran HSE06 on six of the defect's structures and on the perfect cell, with the atoms held. Those are the states that were stable in r²SCAN or might become so, and the hybrid hasn't tested any other charge. The valence-band top is the perfect cell's highest level, moved by r²SCAN's step from its k-point to the true top, and the gap of 3.8 eV is HSE06's by our DFT code.", "Only the nearest neighbours are listed, so longer bonds may be left out.", "The remaining notes are on the crystal's structure and ground state.", "In a chromate or an alkali metal's vanadate, the gap in r²SCAN can be too wide, as four were by 15 to 23% in our tests."], "caution": "Some of these results are doubtful; see the notes after them.", "values": {"host_band_gap_eV": 3.85, "stable_charges": null, "transition_levels": [{"charges": "+3/+1", "above_valence_band_eV": null, "below_conduction_band_eV": null}, {"charges": "+1/0", "above_valence_band_eV": 2.92, "below_conduction_band_eV": 0.93}, {"charges": "0/-1", "above_valence_band_eV": 3.68, "below_conduction_band_eV": 0.17}]}, "structure": {"origin_choice": 2, "cell": {"a": 5.189, "c": 12.325}, "sites": [["Sr", "4a", 0, 0.25, 0.125], ["Cr", "4b", 0, 0.25, 0.625], ["O", "16f", 0.1067, 0.0101, 0.6995]], "relaxed_in": "r²SCAN", "starting_structure": "a calculated one from the Open Quantum Materials Database"}, "ground_state": {"method": "r²SCAN", "program": "our DFT code", "energy_above_hull_meV_per_atom": 14, "magnetic_order": "none"}, "notes_on_the_results": {"notes": ["At a charge of +2 it was run only without spin, between two states that have spin. So a lower state there may have been missed, and the level that skips it isn't settled.", "As the Fermi level rises through the gap, the defect's charge seems to go from +3 to +1, then 0, then −1. (+3/+1) isn't settled, and came out 0.88 eV above the valence-band top and 2.97 eV below the conduction-band bottom. It takes more than one electron at once (negative U), and there the charge +2 lies 0.16 eV higher. (+1/0) lies 2.92 eV above the valence-band top and 0.93 eV below the conduction-band bottom. (0/−1) lies 3.68 eV above the valence-band top and 0.17 eV below the conduction-band bottom.", "Counting from the valence-band top, the study from r²SCAN's energies, in the same gap, has (+3/+2) at 0.61 eV; (+2/+1) at 1.07 eV; (+1/0) at 3.04 eV; (0/−1) at 3.43 eV; (−1/−2) at 3.75 eV.", "At a charge of −1, with one unpaired electron and 68% of the atoms' spin on one O, one O atom nearby moves 1.7 Å, into the empty site, and then has 2 O at 1.42 Å. At a charge of 0, one O atom nearby moves 2.0 Å, into the empty site, and then has 2 O at 1.38 to 1.61 Å, while one other O atom moves 1.6 Å, and 4 atoms have between them formed 2 O–O bonds of 1.38 Å. At a charge of +1, with one unpaired electron and 81% of the atoms' spin on two O, one O atom nearby moves 2.2 Å, into the empty site, and then has 1 O at 1.28 Å, while one other O atom moves 1.4 Å, and 4 atoms have between them formed 2 O–O bonds of 1.28 Å. At a charge of +3, with one unpaired electron and 87% of the atoms' spin on six O, one O atom nearby moves 1.4 Å, and then has 1 O at 1.20 Å, while 4 other O atoms move 0.7 to 1.1 Å, and 4 atoms have between them formed 2 O–O bonds of 1.21 Å.", "At a charge of +3, HSE06 leaves a force of 1.7 eV/Å, net of any in the perfect cell, on an atom, so that state might gain up to some tenths of an eV by relaxing.", "At a charge of +4 at least one starting structure didn't settle, or rearranged the whole cell, and is left out. At a charge of −4 or above, the vacancy's holes can bond the anions around it in many ways. So further starting structures brought those anions together, or moved one towards the empty site. The most promising new structures, if any, were also relaxed in r²SCAN, and count where it finds them clearly lower. A still lower one isn't ruled out.", "In the study in r²SCAN, the last electron at a charge of −1 is bound hardly more deeply, if at all, than one that traps itself in the perfect crystal, which gains 0.63 eV with its self-interaction avoided. So it may belong or pass to the host, and that charge may not be stable. In such a compound of Cr, HSE06's gap may be too wide as well as too narrow, and the levels' depths err with it.", "The remaining notes are on the crystal's structure and ground state.", "The crystal lies 14 meV per atom above another structure of this formula, a measured one (COD 9014695) in space group P2_1/c."], "on_the_method": {"known_error": "This sort of defect wasn't checked systematically, but donors' levels deeper than 0.1 eV were 0.3 eV from measured ones on average, and anion vacancies' 0.5 eV."}}, "run_times": {"this_property": ["Our DFT code, r²SCAN single point (12 atoms, 75 k-points): 6 s on 4 vCPUs (Intel Xeon 6975P-C).", "Our DFT code, HSE06 single point with band energies (12 atoms, 75 k-points, bands at 2 k-points): 30 s on 16 vCPUs (Intel Xeon).", "Our DFT code, r²SCAN single point with band energies (12 atoms, 128 k-points, bands at 4 k-points): 11 s on 4 vCPUs (Intel Xeon).", "Our DFT code, r²SCAN DFPT Γ-point phonons, permittivity and Born charges with their ground state (12 atoms, 128 k-points, further k-points of its own for the field's response): 23 s on 16 vCPUs (AMD EPYC).", "pydefect, finite-size charge corrections, 93 runs: 1 to 3 s each on 4 vCPUs, summing to 3.6 min.", "Its runs, timed or not, include those on the perfect crystal, and the semilocal search for the defect's structures."]}}